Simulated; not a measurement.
{"formula": "Ca2MgZnBi4", "space_group": "I-4m2", "property": "vacancy", "of": {"defect": "Bi vacancy", "site": ["Bi", "4f", 0, 0.5, 0.5011], "charge": 0}, "method": {"name": "r²SCAN+rVV10 supercell, relaxed in a fixed cell", "program": "dft", "known_error": "In 25 pure metals the vacancy's energy was 0.3 eV from the measured one on average and up to 1.1 eV off; no alloy or metallic compound was checked, and of magnetic compounds only two oxides, whose O vacancies were 0.3 and 0.9 eV too high."}, "notes": ["It is in a supercell of 48 atoms that repeats every 10.0 Å.", "Its cell was run without spin, so no moment was looked for.", "An element's sites are numbered in the order in which the structure lists them.", "The values leave out spin–orbit coupling."], "caution": "Some of these results are doubtful; see the notes after them.", "structure": {"cell": {"a": 4.482, "c": 22.491}, "sites": [["Ca", "4e", 0, 0, 0.1128], ["Mg", "2c", 0, 0.5, 0.25], ["Zn", "2d", 0, 0.5, 0.75], ["Bi", "4e", 0, 0, 0.3329], ["Bi", "4f", 0, 0.5, 0.5011]], "relaxed_in": "r²SCAN+rVV10", "starting_structure": "a calculated one from the Open Quantum Materials Database"}, "values": {"formation_energy_with_its_atom_put_in_its_element_eV": 0.61, "the_same_with_no_atom_moved_eV": 0.94, "element_as": "rhombohedral Bi (space group R-3m)", "change_of_net_moment_muB": null}, "ground_state": {"method": "r²SCAN+rVV10", "program": "dft", "energy_above_hull_meV_per_atom": 35, "magnetic_order": "none"}, "notes_on_the_results": {"notes": ["Of the sites that DFT relaxed, the cheapest is Bi2. The energy with no atom moved is rough, since it adds the gain by relaxing as found on the relaxation's coarser k-points.", "Relaxing moves the nearest atoms: 4 Bi by 0.20 to 0.33 Å inwards; 4 Ca by 0.07 Å outwards on average.", "The final run's finer k-points raised the vacancy's energy by 0.14 eV, which is included. A learned potential (PET-OMat) gave DFT its first guesses, and found no other low minimum by pushing the atoms around this vacancy. From the undistorted crystal, DFT reached the same energy. Also relaxed: Bi1 from the undistorted crystal, 1.40 eV higher (its largest move is Mg's 0.54 Å and its shortest new contact is Mg–Mg at 3.50 Å); Bi1 from its first guess, 1.47 eV higher (its largest move is Mg's 0.54 Å and its shortest new contact is Mg–Mg at 3.49 Å). That comparison is only on the relaxation's coarser k-points.", "The crystal lies above a mixture that has elemental Bi, so Bi's chemical potential in it may be above the element's, which would raise the energy by as much."]}, "run_times": {"this_property": ["The learned potential PET-OMat, relaxations of a supercell with a vacancy (47 atoms, 2 defect positions): 25 s on 16 vCPUs (Intel Xeon).", "r²SCAN+rVV10 relaxation in a fixed cell, 5 runs (12 k-points): from 75 s (47 atoms, 6 steps) to 2.2 min (47 atoms, 10 steps) on 16 vCPUs (Intel Xeon), summing to 9.3 min.", "r²SCAN+rVV10 single point, 4 runs: from 40 s (47 atoms, 12 k-points) to 3.8 min (47 atoms, 120 k-points) on 16 vCPUs (Intel Xeon), summing to 6.0 min.", "r²SCAN+rVV10 single point (8 atoms, 72 k-points): 22 s on 4 vCPUs (Intel Xeon).", "Together these used 4.2 vCPU-hours.", "Its runs, timed or not, include those on the perfect crystal, but not any shared ones behind its element's energy."]}}